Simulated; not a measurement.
{"formula": "Rb2CaCuCl5", "space_group": "Cmc2_1", "property": "orbital make-up of the electronic states", "method": {"name": "r²SCAN+rVV10, with Löwdin's projections of the states", "program": "our DFT code", "known_error": "In our tests on 61 crystals, our DFT code and VASP agreed within 0.05 eV on a centre and 1 point on a share nine times in ten, but another choice of orbitals often changes a share by 10 to 60% of itself, and typically moves a centre by 0.1 eV, or by 0.3 for an early metal's d and 0.7 for a metal's p."}, "notes": ["Our DFT code projects the states on free atoms' orbitals, made orthogonal by Löwdin's method, and our own script averages over energy, so counts and shares are approximate.", "A shell's centre is the mean energy of the middle 80% of its filled states, over all its element's atoms, and its marks are the means around their 10% and 90% points. Its count includes its share of the bonds, so a formally empty shell has one too.", "Energies are from the valence-band top, and states are counted down to −12 eV, or −17 for Rb 4p and Cl 3p. A shell may have gaps between its marks, so its centre is a mean and needn't be a level. Weight in a distant band can pull a mark far out, and the centre too.", "The shares of the highest filled and the lowest empty state are means over any states that are degenerate with them. Those within 0.3 eV can differ, since a flatter band nearby can outweigh that state.", "The empty d shell of Ca is projected on for the shares, and not for the counts.", "The d shell of Ca is wide enough to take in part of the neighbours' states, so its weight in the filled states can be too high.", "These states are calculated without spin–orbit coupling, which would split Rb 4p.", "The remaining notes are on the crystal's structure and ground state.", "r²SCAN binds monovalent Cu in halides too weakly against divalent Cu and the metal, by 0.3 to 0.5 eV for each Cu atom in our tests against measurement. So it makes the real CuCl, CuBr and CuI unstable, and halides with less Cu too stable.", "r²SCAN+rVV10 puts Cu's and Ag's filled d levels too high, so such a compound's gap is typically 1 to 2 eV too narrow, and can close."], "caution": "Some of these results are doubtful; see the notes after them.", "structure": {"cell": {"a": 4.09, "b": 18.155, "c": 13.254}, "sites": [["Rb", "4a", 0, 0.116, 0], ["Rb", "4a", 0, 0.1275, 0.3574], ["Ca", "4a", 0, 0.192, 0.6685], ["Cu", "4a", 0, 0.4534, 0.2573], ["Cl", "4a", 0, 0.0405, 0.6737], ["Cl", "4a", 0, 0.302, 0.031], ["Cl", "4a", 0, 0.3147, 0.3097], ["Cl", "4a", 0, 0.3387, 0.6772], ["Cl", "4a", 0, 0.5018, 0.4136]], "relaxed_in": "r²SCAN+rVV10", "starting_structure": "a calculated one from the Alexandria database"}, "values": {"filled_shells": {"Rb 4p": {"electrons_per_atom": 6.0, "centre_eV": -10.77, "lower_mark_eV": -10.9, "upper_mark_eV": -10.6}, "Cu 3d": {"electrons_per_atom": 9.9, "centre_eV": -0.71, "lower_mark_eV": -2.6, "upper_mark_eV": -0.2}, "Cl 3p": {"electrons_per_atom": 5.7, "centre_eV": -3.82, "lower_mark_eV": -4.9, "upper_mark_eV": -2.8}}, "shares_within_0.3_eV_of_the_valence_band_top_percent": {"Cu 3d": 79, "Cl 3p": 19, "the rest": 2}, "shares_within_0.3_eV_of_the_conduction_band_bottom_percent": {"Cl 3p": 7, "Cu 3d": 1, "the rest": 92}, "shares_of_the_highest_filled_state_percent": {"Cu 3d": 75, "Cl 3p": 23, "the rest": 2}, "shares_of_the_lowest_empty_state_percent": {"Cl 3p": 5, "Cu 3d": 1, "the rest": 94}}, "ground_state": {"method": "r²SCAN+rVV10", "program": "our DFT code", "energy_above_hull_meV_per_atom": 24, "magnetic_order": "none"}, "notes_on_the_results": {"notes": ["The highest energy at which Rb 4p holds most of the states is −10.59 eV, and the next band begins 4.70 eV above that.", "The rest of the states lies in shells that aren't named, such as most elements' outer s, or in no orbital, as between the atoms. At the conduction-band bottom it is so large that the named shells are a poor description. Most metals' empty p shells aren't projected on, so their neighbours' counts and shares take in part of that weight."]}, "run_times": {"this_property": ["Our DFT code, r²SCAN+rVV10 single point with density of states, 2 runs (18 atoms, 147 k-points, 980-point k-mesh for the density of states): 3.7 to 4.2 min each on 16 vCPUs (Intel Xeon).", "Of these, the runs added for the analysis of the shells (methods run: r²SCAN+rVV10) used 67 vCPU-minutes.", "Of these, the runs added for the analysis of the band edges (methods run: r²SCAN+rVV10) used 60 vCPU-minutes.", "A calculation may also rest on runs that weren't added for it."]}}